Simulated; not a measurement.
{"formula": "RbCaSb", "space_group": "P4/nmm", "property": "electronic permittivity and Born charges", "method": {"name": "HSE06 perturbation theory, with the ions held, on the structure from r²SCAN+rVV10", "program": "dft", "known_error": "In our tests of HSE06 on 19 crystals without moments, the electronic permittivity was typically 2% from the measured one, and at worst 35% too low."}, "notes": ["The indices and the reflectance, at normal incidence, hold well below the gap and above the vibrations, and the polarisability is by Clausius and Mossotti's relation. A single permittivity is a mean over directions, and the single index and the reflectance follow from the mean electronic permittivity. The principal indices are listed lowest first, and the birefringence is their spread.", "Tensors have x along a and y in the plane of a and b, and a Born tensor is that of the atom at its site's listed position, with a row for each direction of the field.", "The structure's stability wasn't tested in HSE06.", "The values leave out spin–orbit coupling.", "The remaining notes are on the crystal's structure and ground state.", "The gap in r²SCAN+rVV10 is typically 20 to 30% too narrow, by our tests."], "values": {"electronic_permittivity": 5.42, "refractive_index": 2.33, "principal_refractive_indices": [2.226, 2.377, 2.377], "birefringence": 0.15, "reflectance_below_the_gap": 0.159, "electronic_polarisability_Å3_per_formula_unit": 17.2, "electronic_permittivity_tensor": [[5.65, 0, 0], [0, 5.65, 0], [0, 0, 4.96]], "born_charges_e": [{"site": "Rb", "mean": 1.18, "tensor": [[1.07, 0, 0], [0, 1.07, 0], [0, 0, 1.4]]}, {"site": "Ca", "mean": 1.43, "tensor": [[1.79, 0, 0], [0, 1.79, 0], [0, 0, 0.72]]}, {"site": "Sb", "mean": -2.62, "tensor": [[-2.86, 0, 0], [0, -2.86, 0], [0, 0, -2.13]]}]}, "structure": {"origin_choice": 2, "cell": {"a": 5.354, "c": 8.433}, "sites": [["Rb", "2c", 0.25, 0.25, 0.365], ["Ca", "2a", 0.75, 0.25, 0], ["Sb", "2c", 0.25, 0.25, 0.803]], "relaxed_in": "r²SCAN+rVV10", "starting_structure": "a calculated one from the Materials Project"}, "ground_state": {"method": "r²SCAN+rVV10", "program": "dft", "energy_above_hull_meV_per_atom": 0, "magnetic_order": "none"}, "run_times": {"this_property": ["HSE06 single point (6 atoms, 36 k-points): 12 s on 16 vCPUs (AMD EPYC).", "HSE06 DFPT permittivity and Born charges with their ground state (6 atoms, 36 k-points, 144-point k-mesh for the field's response in a reduced basis, 600-point k-mesh for the sum of the electric susceptibility, 18-point k-mesh for the exact exchange in that response): 9.4 min on 32 vCPUs (AMD EPYC).", "Together these used 5.1 vCPU-hours."]}}